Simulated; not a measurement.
{"formula": "Cs2DyLuS4", "space_group": "P-3m1", "property": "relaxed structure and formation energy", "method": {"name": "r²SCAN+rVV10", "program": "our DFT code"}, "notes": ["A learned potential took the relaxation's first steps, and DFT finished it. No distortion of lower symmetry was looked for, except any that an order of spins or orbitals brings, so the crystal may be unstable against one.", "The hull is built from a list of measured and predicted phases of these elements, in the same method. Most of those were relaxed by a learned potential and then loosely by DFT, which in a few left the potential's cell as it was.", "A label such as S1 counts that element's sites, in the structure's order.", "The formation energy is relative to bcc Cs, hcp Dy (taken without spin, though weak 5d moments would lower that metal by about 20 meV per atom in r²SCAN with 4f frozen), hcp Lu (ferromagnetic in r²SCAN+rVV10, unlike the real metal; the moments lower that metal by about 25 meV per Lu atom) and orthorhombic S₈.", "Our list of phases has no other structure of this formula, so none was compared.", "Dy is calculated as trivalent, with its 4f electrons held in the core, so their moment and levels are left out. Its PAW file is pslibrary's, regenerated with an added f projector that was set by agreement with VASP.", "Holding 4f in the core leaves false steps in formation energy from one lanthanide to the next. The energy above the hull mostly cancels these steps. A frozen 4f shell overstates the lanthanides' contraction. In our r²SCAN tests against measured cells, insulators' volumes were typically 2% too large with Pr or Nd and 1 to 2% too small with Dy to Tm, against 0.5% too large with Y, La or Lu.", "The gap in r²SCAN+rVV10 is usually too narrow, but the 4f levels that are left out, above all Pr's and Tb's, can really lie inside a wide gap, and make the real one narrower still."], "values": {"formation_energy_eV_per_atom": -2.151, "energy_above_hull_meV_per_atom": 2, "band_gap_eV": 2.41, "gap_is_direct": false, "least_direct_gap_eV": 3.12, "density_g_per_cm3": 5.45, "volume_Å3_per_atom": 27.85, "magnetic_order_without_4f_moments": "none", "dimensions_of_bonding": 3, "is_polar": false, "nearest_neighbours_Å": {"Lu–S": 2.72, "Dy–S": 2.75, "Cs–S": 3.44}, "neighbours": {"Cs": "6 S at 3.44 Å [distorted CsS₆ trigonal prism]", "Dy": "6 S at 2.75 Å [DyS₆ octahedron, angles 86 to 94°]", "Lu": "6 S at 2.72 Å [LuS₆ octahedron, angles 85 to 95°]", "S1": "3 Lu at 2.72 Å and 3 Cs at 3.44 Å", "S2": "3 Dy at 2.75 Å and 3 Cs at 3.44 Å"}, "lowest_mixture_of_other_formulas": [{"formula": "CsDyS2", "space_group": "P6_3/mmc", "share_of_atoms": 0.5, "formation_energy_eV_per_atom": -2.181, "structure_is_from": "the Materials Project"}, {"formula": "CsLuS2", "space_group": "P6_3/mmc", "share_of_atoms": 0.5, "formation_energy_eV_per_atom": -2.125, "structure_is_from": "the Materials Project"}], "energy_above_that_mixture_meV_per_atom": 2}, "structure": {"cell": {"a": 4.011, "c": 15.99}, "sites": [["Cs", "2d", "1/3", "2/3", 0.2517], ["Dy", "1a", 0, 0, 0], ["Lu", "1b", 0, 0, 0.5], ["S", "2d", "1/3", "2/3", 0.5891], ["S", "2d", "1/3", "2/3", 0.9072]], "relaxed_in": "r²SCAN+rVV10", "before_relaxation": {"source": "a calculated one from the Open Quantum Materials Database", "space_group": "P-3m1", "cell": {"a": 4.054, "c": 16.038}, "sites": [["Cs", "2d", "1/3", "2/3", 0.2516], ["Dy", "1a", 0, 0, 0], ["Lu", "1b", 0, 0, 0.5], ["S", "2d", "1/3", "2/3", 0.5886], ["S", "2d", "1/3", "2/3", 0.9078]]}}, "notes_on_the_results": {"notes": ["Through its 6 S, Dy shares edges with 6 Dy. Through its 6 S, Lu shares edges with 6 Lu. That count leaves out Cs.", "No moments survive from a start with parallel spins.", "The band gap is indirect, from Γ to M. The least direct gap lies at M."], "on_the_method": {"known_error": "On compounds with a large volume per atom in our tests, it missed measured formation enthalpies by 0.06 eV per atom and volumes by 1.7% on average. Its competing phases and elements may have used any of our builds. Put on one zero, their energies agreed within 0.13 meV per atom in nine of ten, but about one magnetic run in fifty ended in another state."}}, "run_times": {"relaxation_and_ground_state": ["The learned potential PET-OMat, first guess at the structure, which DFT may not use (8 atoms): 8 s on 4 vCPUs (Intel Xeon).", "Our DFT code, r²SCAN+rVV10 single point, 2 runs (8 atoms): 10 s (225 k-points) and 21 s (72 k-points, spin-polarised) on 4 vCPUs (Intel Xeon).", "Our DFT code, r²SCAN+rVV10 relaxation (8 atoms, 72 k-points, 4 steps): 10 s on 4 vCPUs (Intel Xeon).", "Our DFT code, r²SCAN+rVV10 single point with band energies, 2 runs (8 atoms, 72 k-points): 11 s (bands at 11 k-points) and 13 s (bands at 59 k-points) on 4 vCPUs (Intel Xeon).", "Together these used 4.9 vCPU-minutes."]}}